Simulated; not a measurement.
{"material": "amorphous Hf₀.₇Ge₀.₃O₂ on monolayer MoSe₂", "family": "amorphous insulators on monolayer channels", "design": {"channel": "MoSe2", "host": "Hf", "guest": "Ge", "share": 0.3, "nitrogen": 0}, "what": "one cell of amorphous Hf₀.₇Ge₀.₃O₂", "formula": "Hf24Ge10O68", "method": "Quenched from the melt with the learned potential PET-MAD, which also gave the vibrations, and relaxed with its cell in r²SCAN (our DFT code). The gap with vibrations is from one snapshot, so its difference from the gap at rest is noisy. A gap is at Γ. It passes over one filled level for every 20 anions, and up to as many empty ones that are spread over fewer than ten atoms. The optical permittivity is from r²SCAN in VASP.", "check_against_measurements": {"summary": "This method failed its check, against 20 barriers for holes by photoemission on MoS₂ and WS₂ of one or more layers. A change of insulator was 1.31 eV off (root mean square), where 0.5 was allowed and predicting no change gives 1.28. The values were 1.0 eV off, and the worst, one each of TiO₂ and ZnO, 2.5 eV. Three changes of channel on silica were 0.95 eV off, against 0.57. Six conduction edges by internal photoemission were from 0.4 eV too low to 1.4 eV too high. These figures are from before hydrogen was tethered to the anions in the melt. The channel's gap, which the barrier for electrons subtracts, is unchecked, as are the density, the permittivity and the bonds.", "properties": {}}, "caveats": ["By our own rule, a cell is partly crystallised if its cations' strongest Bragg peak is over half a perfect crystal's. Glassy ones have 0.15 to 0.4 of it, and some lie between.", "The hybrid's gaps of these glasses can miss those of real films by about 2 eV either way. Silica's is 9.9 eV against a measured 8.9 (Afanas'ev and Stesmans, 2000)."], "quench_ps": 13.8, "partly_crystallised": false, "density_g_cm3": 7.295, "optical_permittivity_zz": 3.679, "gap_ev": {"r2scan": 4.289, "hse06": 5.387, "dielectric_dependent_pbe0": 6.354, "dielectric_dependent_pbe0_with_vibrations": 6.12}, "cations": {"Ge": {"anions_around": 4.1, "median_bond_angstrom": 1.749}, "Hf": {"anions_around": 6.167, "median_bond_angstrom": 2.101}}, "largest_force_left_ev_angstrom": 0.047, "structure_from_learned_potential": {"lattice_angstrom": [[11.165, 0.0, 0.0], [0.0, 11.165, 0.0], [0.0, 0.0, 11.165]], "sites_fractional": [["Ge", 0.1273, 0.2183, 0.3711], ["Ge", 0.1708, 0.0205, 0.0588], ["O", 0.3122, 0.6992, 0.5474], ["O", 0.1549, 0.8767, 0.5209], ["Hf", 0.7913, 0.8342, 0.8917], ["O", 0.9566, 0.4349, 0.1738], ["O", 0.697, 0.275, 0.9336], ["Hf", 0.6692, 0.2376, 0.1223], ["O", 0.6422, 0.8786, 0.8034], ["O", 0.6339, 0.7185, 0.9467], ["Ge", 0.9148, 0.5355, 0.0669], ["O", 0.3803, 0.9044, 0.4051], ["O", 0.5794, 0.3143, 0.4996], ["Hf", 0.5135, 0.3268, 0.8609], ["Hf", 0.0319, 0.2818, 0.1321], ["Hf", 0.6702, 0.8879, 0.6227], ["O", 0.1756, 0.6247, 0.8922], ["O", 0.149, 0.8676, 0.0683], ["O", 0.4969, 0.22, 0.0035], ["O", 0.2108, 0.0168, 0.9022], ["Ge", 0.0665, 0.942, 0.3912], ["O", 0.5179, 0.4846, 0.9785], ["O", 0.7868, 0.2487, 0.5371], ["O", 0.509, 0.7815, 0.6471], ["O", 0.7552, 0.1296, 0.2632], ["O", 0.1595, 0.2596, 0.5133], ["O", 0.1737, 0.0556, 0.346], ["O", 0.9762, 0.6694, 0.1036], ["Ge", 0.7928, 0.155, 0.8569], ["O", 0.0601, 0.7999, 0.8029], ["Hf", 0.7343, 0.4269, 0.5722], ["Hf", 0.8072, 0.4157, 0.8464], ["O", 0.938, 0.963, 0.2689], ["Hf", 0.4858, 0.7906, 0.8397], ["Hf", 0.9105, 0.7823, 0.2205], ["O", 0.3668, 0.7334, 0.9802], ["O", 0.0571, 0.7879, 0.3415], ["O", 0.0466, 0.0331, 0.7208], ["O", 0.0371, 0.682, 0.6049], ["Hf", 0.3219, 0.2612, 0.5941], ["Hf", 0.8384, 0.1236, 0.4206], ["O", 0.468, 0.2299, 0.7131], ["O", 0.5419, 0.6473, 0.1646], ["O", 0.147, 0.5328, 0.3715], ["Hf", 0.3625, 0.8907, 0.5889], ["O", 0.8384, 0.8915, 0.7127], ["O", 0.5004, 0.1643, 0.2364], ["O", 0.6259, 0.3687, 0.2287], ["O", 0.8552, 0.2268, 0.0865], ["O", 0.3292, 0.3921, 0.874], ["Hf", 0.1539, 0.6844, 0.4666], ["O", 0.9767, 0.2132, 0.3294], ["Hf", 0.3356, 0.5574, 0.9603], ["Hf", 0.3684, 0.052, 0.3067], ["O", 0.3844, 0.1866, 0.4353], ["O", 0.6659, 0.0572, 0.069], ["Hf", 0.2086, 0.804, 0.907], ["O", 0.2894, 0.0568, 0.6394], ["O", 0.6931, 0.1149, 0.746], ["Hf", 0.8517, 0.0426, 0.1208], ["O", 0.5556, 0.7082, 0.4057], ["O", 0.313, 0.8408, 0.7625], ["O", 0.2625, 0.5133, 0.1156], ["O", 0.5127, 0.0016, 0.6007], ["O", 0.1177, 0.3028, 0.9787], ["O", 0.4534, 0.9469, 0.9239], ["O", 0.7828, 0.5217, 0.4319], ["Ge", 0.1879, 0.0754, 0.7567], ["Hf", 0.442, 0.59, 0.6172], ["Hf", 0.4991, 0.319, 0.3404], ["O", 0.0395, 0.0941, 0.0945], ["O", 0.7733, 0.7164, 0.2944], ["O", 0.8313, 0.8627, 0.0764], ["O", 0.6488, 0.3968, 0.7504], ["O", 0.4316, 0.6098, 0.7926], ["O", 0.1813, 0.2837, 0.2412], ["O", 0.2994, 0.6874, 0.2942], ["O", 0.7099, 0.0287, 0.5075], ["O", 0.7567, 0.7625, 0.5353], ["O", 0.3843, 0.448, 0.3284], ["Hf", 0.0158, 0.608, 0.7778], ["Ge", 0.6152, 0.594, 0.0402], ["Ge", 0.705, 0.6585, 0.4309], ["Hf", 0.4857, 0.0449, 0.0566], ["O", 0.861, 0.4891, 0.6938], ["O", 0.4706, 0.9277, 0.1999], ["O", 0.6077, 0.5576, 0.5691], ["O", 0.8926, 0.2645, 0.8115], ["O", 0.2104, 0.2319, 0.7522], ["O", 0.7553, 0.5134, 0.03], ["Hf", 0.6077, 0.159, 0.6007], ["Ge", 0.2665, 0.5311, 0.2695], ["O", 0.3598, 0.4314, 0.5977], ["O", 0.9602, 0.4863, 0.925], ["Ge", 0.1738, 0.3556, 0.8451], ["O", 0.11, 0.453, 0.7463], ["Hf", 0.4587, 0.7621, 0.2732], ["Hf", 0.0018, 0.8781, 0.6501], ["O", 0.8644, 0.6826, 0.8505], ["O", 0.9584, 0.9958, 0.494], ["O", 0.301, 0.0706, 0.1297], ["O", 0.8496, 0.0273, 0.9258]]}, "structure_after_r2scan": {"lattice_angstrom": [[11.065, -0.005, -0.042], [-0.005, 11.262, -0.078], [-0.042, -0.078, 11.14]], "sites_fractional": [["Ge", 0.1252, 0.2167, 0.3716], ["Ge", 0.1622, 0.0167, 0.057], ["O", 0.3056, 0.6953, 0.5477], ["O", 0.1479, 0.8747, 0.5247], ["Hf", 0.7858, 0.8376, 0.8859], ["O", 0.9543, 0.4389, 0.1703], ["O", 0.6922, 0.2803, 0.94], ["Hf", 0.6639, 0.2355, 0.1281], ["O", 0.6349, 0.8692, 0.7911], ["O", 0.6275, 0.7241, 0.9519], ["Ge", 0.9174, 0.5363, 0.0606], ["O", 0.386, 0.9009, 0.4092], ["O", 0.5705, 0.3094, 0.5075], ["Hf", 0.5066, 0.3247, 0.8647], ["Hf", 0.0279, 0.2836, 0.1342], ["Hf", 0.665, 0.8751, 0.6084], ["O", 0.1713, 0.6207, 0.882], ["O", 0.1239, 0.866, 0.0661], ["O", 0.4918, 0.2162, 0.006], ["O", 0.2012, 0.0082, 0.9014], ["Ge", 0.0688, 0.9447, 0.3901], ["O", 0.5144, 0.4911, 0.9897], ["O", 0.7791, 0.2521, 0.5395], ["O", 0.5006, 0.7738, 0.6436], ["O", 0.7519, 0.1234, 0.2692], ["O", 0.1528, 0.2567, 0.5159], ["O", 0.1772, 0.0575, 0.3522], ["O", 0.0014, 0.6624, 0.0733], ["Ge", 0.79, 0.1592, 0.8638], ["O", 0.0529, 0.7936, 0.7895], ["Hf", 0.7169, 0.4343, 0.5696], ["Hf", 0.7986, 0.416, 0.8447], ["O", 0.9543, 0.9642, 0.2605], ["Hf", 0.4806, 0.788, 0.8389], ["Hf", 0.9625, 0.7909, 0.1851], ["O", 0.3558, 0.7352, 0.9803], ["O", 0.0897, 0.798, 0.326], ["O", 0.0333, 0.0224, 0.7153], ["O", 0.0313, 0.6715, 0.5956], ["Hf", 0.3143, 0.2527, 0.6007], ["Hf", 0.8351, 0.1274, 0.4271], ["O", 0.4617, 0.2247, 0.7195], ["O", 0.5744, 0.6587, 0.1839], ["O", 0.1513, 0.5456, 0.3574], ["Hf", 0.3565, 0.8871, 0.5923], ["O", 0.8257, 0.9051, 0.7166], ["O", 0.4939, 0.1611, 0.2379], ["O", 0.6259, 0.3615, 0.2422], ["O", 0.8498, 0.2251, 0.0937], ["O", 0.3232, 0.3909, 0.8753], ["Hf", 0.1494, 0.6868, 0.4645], ["O", 0.9727, 0.2123, 0.3305], ["Hf", 0.3309, 0.5592, 0.9581], ["Hf", 0.3685, 0.0463, 0.3102], ["O", 0.3824, 0.1787, 0.4419], ["O", 0.6623, 0.0561, 0.072], ["Hf", 0.1964, 0.7984, 0.9012], ["O", 0.2829, 0.0511, 0.6448], ["O", 0.6844, 0.1211, 0.756], ["Hf", 0.8491, 0.0416, 0.1246], ["O", 0.6226, 0.7658, 0.4192], ["O", 0.3064, 0.8349, 0.7634], ["O", 0.2674, 0.5177, 0.1167], ["O", 0.5114, 0.9942, 0.6041], ["O", 0.1113, 0.3101, 0.9816], ["O", 0.4535, 0.9452, 0.9224], ["O", 0.7834, 0.5378, 0.4425], ["Ge", 0.1727, 0.0684, 0.7555], ["Hf", 0.4251, 0.5805, 0.6243], ["Hf", 0.4933, 0.3121, 0.3469], ["O", 0.0364, 0.0996, 0.0892], ["O", 0.8416, 0.7137, 0.2829], ["O", 0.8419, 0.8636, 0.0694], ["O", 0.6369, 0.3982, 0.7519], ["O", 0.4307, 0.6068, 0.799], ["O", 0.1799, 0.2798, 0.2422], ["O", 0.3388, 0.6834, 0.2985], ["O", 0.7086, 0.0269, 0.5129], ["O", 0.8196, 0.7823, 0.5346], ["O", 0.3823, 0.442, 0.3355], ["Hf", 0.0076, 0.6024, 0.7691], ["Ge", 0.6163, 0.6009, 0.046], ["Ge", 0.7667, 0.6878, 0.4169], ["Hf", 0.4818, 0.0423, 0.0568], ["O", 0.8491, 0.4897, 0.6923], ["O", 0.4773, 0.9263, 0.2033], ["O", 0.5823, 0.5491, 0.5625], ["O", 0.8886, 0.2668, 0.8142], ["O", 0.1999, 0.2238, 0.7581], ["O", 0.756, 0.5215, 0.0281], ["Hf", 0.6041, 0.1542, 0.6068], ["Ge", 0.281, 0.5387, 0.2694], ["O", 0.3466, 0.4223, 0.6082], ["O", 0.9541, 0.4861, 0.9162], ["Ge", 0.1648, 0.3536, 0.8442], ["O", 0.1022, 0.4461, 0.741], ["Hf", 0.4897, 0.7742, 0.2914], ["Hf", 0.9788, 0.8664, 0.638], ["O", 0.8569, 0.6871, 0.84], ["O", 0.9567, 0.9986, 0.4887], ["O", 0.296, 0.0546, 0.1319], ["O", 0.8455, 0.0321, 0.9297]]}, "run_times": ["r²SCAN and HSE06 on the channel in our DFT code, 2 runs (3 to 12 atoms): 10 to 58 s each on 16 vCPUs (AMD EPYC).", "melt, quench and vibrations of the glass with PET-MAD, 6 runs (102 atoms): 838 to 933 s each on 4 vCPUs (Intel Xeon).", "r²SCAN relaxation of the glass in our DFT code, 6 runs (102 atoms): 213 to 309 s each on 16 vCPUs (AMD EPYC).", "levels of the glass in our DFT code, once with HSE06 and twice with dielectric-dependent PBE0, 6 runs (102 atoms): 456 to 827 s each on 16 vCPUs (AMD EPYC, Intel Xeon).", "melt and quench of the film with PET-MAD, 16 runs (132 atoms): 987 to 2,175 s each on 4 vCPUs (AMD EPYC, Intel Xeon).", "relaxation of the sheet on the film with PET-MAD and D3, 16 runs (168 atoms): 378 to 940 s each on 4 vCPUs (AMD EPYC, Intel Xeon).", "r²SCAN+rVV10 relaxation of the stack in our DFT code, 16 runs (168 atoms): 111 to 201 s each on 16 vCPUs (AMD EPYC)."]}